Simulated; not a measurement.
{"formula": "Sc2Mo4Ni3C3", "space_group": "C2/c", "property": "orbital make-up of the electronic states", "method": {"name": "r²SCAN, with Löwdin's projections of the states", "program": "our DFT code", "known_error": "In our tests on 61 crystals, our DFT code and VASP agreed within 0.05 eV on a centre and 1 point on a share nine times in ten, but another choice of orbitals often changes a share by 10 to 60% of itself, and typically moves a centre by 0.1 eV, or by 0.3 for an early metal's d and 0.7 for a metal's p."}, "notes": ["Our DFT code projects the states on free atoms' orbitals, made orthogonal by Löwdin's method, and our own script averages over energy, so counts and shares are approximate.", "A shell's centre is the mean energy of the middle 80% of its filled states, over all its element's atoms, and its marks are the means around their 10% and 90% points. Its count includes its share of the bonds, so a formally empty shell has one too.", "Energies are from the Fermi level, and states are counted down to −12 eV, or −17 for Sc 3d, Mo 4d and C 2p. A shell may have gaps between its marks, so its centre is a mean and needn't be a level. Weight in a distant band can pull a mark far out, and the centre too.", "Densities of states are of both spins, and are converged to about 5%, except beside narrow peaks and in dips. Those at the Fermi level are averaged over about 0.1 eV, so beside a steep edge they take in its tail.", "The rest of the states lies in shells that aren't named, such as most elements' outer s, or in no orbital, as between the atoms. Most metals' empty p shells aren't projected on, so their neighbours' counts and shares take in part of that weight.", "The d shell of Sc is wide enough to take in part of the neighbours' states, so its weight in the filled states and at the Fermi level can be too high."], "caution": "The crystal's structure or ground state is in some doubt; see the notes after the results.", "structure": {"cell": {"a": 9.103, "b": 5.25, "c": 13.337, "beta": 103.62}, "sites": [["Sc", "8f", 0.0399, 0.0824, 0.8776], ["Mo", "8f", 0.1107, 0.4037, 0.0853], ["Mo", "8f", 0.2276, 0.4206, 0.4148], ["Ni", "4e", 0, 0.4179, 0.25], ["Ni", "8f", 0.2463, 0.1579, 0.2524], ["C", "4c", 0.25, 0.25, 0], ["C", "8f", 0.0839, 0.2511, 0.5001]], "relaxed_in": "r²SCAN", "starting_structure": "a calculated one from the Open Quantum Materials Database"}, "values": {"filled_shells": {"Sc 3d": {"electrons_per_atom": 1.8, "centre_eV": -2.56, "lower_mark_eV": -6.8, "upper_mark_eV": -0.4}, "Mo 4d": {"electrons_per_atom": 5.2, "centre_eV": -3.51, "lower_mark_eV": -7.5, "upper_mark_eV": -0.6}, "Ni 3d": {"electrons_per_atom": 8.7, "centre_eV": -2.09, "lower_mark_eV": -3.3, "upper_mark_eV": -0.8}, "C 2p": {"electrons_per_atom": 3.2, "centre_eV": -4.84, "lower_mark_eV": -6.4, "upper_mark_eV": -2.3}}, "states_at_the_fermi_level_per_eV_per_atom": 0.68, "mean_states_per_eV_per_atom_in_ranges_from_the_fermi_level": {"−1.5 to 0 eV": 0.79, "−0.3 to 0 eV": 0.67, "0 to 0.3 eV": 0.7, "0 to 1.5 eV": 0.67}, "shares_at_the_fermi_level_percent": {"Mo 4d": 43, "Ni 3d": 28, "Sc 3d": 12, "C 2p": 5, "the rest": 12}, "states_at_the_fermi_level_per_eV_per_atom_of_its_element": {"Sc 3d": 0.51, "Mo 4d": 0.88, "Ni 3d": 0.76, "C 2p": 0.12}}, "ground_state": {"method": "r²SCAN", "program": "our DFT code", "energy_above_hull_meV_per_atom": 70, "magnetic_order": "ferromagnetic", "kind_of_order_is_decided_in_this_method": false}, "notes_on_the_results": {"notes": ["Within 1.5 eV of the Fermi level the density of states, per eV and atom and averaged over about 0.1 eV, is highest (1.14) at the lower end of that range. Within 1.5 eV of the Fermi level it is lowest (0.63) at the upper end of that range.", "The remaining notes are on the crystal's structure and ground state.", "The magnetic order is undecided, since the lowest states are too close to rank with confidence. DFT often gives a metal weak moments that the real one lacks, so this one's may not be real."]}, "run_times": {"this_property": ["Our DFT code, r²SCAN single point with density of states (24 atoms, 8×8×8 k-mesh, 15×15×15 k-mesh for the density of states, spin-polarised): 19 min on 16 vCPUs (Intel Xeon)."]}}